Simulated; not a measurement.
{"formula": "CaHf7O15", "space_group": "P1", "property": "effective masses", "method": {"name": "r²SCAN without spin–orbit coupling or phonons, as the bare bands' conductivity masses, averaged over each edge's carriers at 300 K", "program": "The DFT code and BoltzTraP2 26.3.1"}, "notes": ["A carrier's mass is the harmonic mean over directions.", "The distance to the next band is the least at one k-point, among the states within 0.1 eV of the edge.", "A density-of-states mass gives the effective density of states at 300 K, and can lie under the conductivity mass where a band isn't parabolic.", "Coordinates of k are in the reciprocal axes of the conventional cell.", "The remaining notes are on the crystal's structure and ground state.", "The gap in r²SCAN is typically 20 to 30% too narrow, by our tests."], "caution": "Some of these results are doubtful; see the notes after them.", "structure": {"cell": {"a": 7.2, "b": 7.319, "c": 10.192, "alpha": 90.66, "beta": 90.56, "gamma": 90.11}, "sites": [["Ca", "1a", -0.0003, 0, 0.0006], ["Ca", "1a", 0.0101, 0.5025, 0.5091], ["Hf", "1a", 0.0153, 0.4987, 0.0156], ["Hf", "1a", 0.2503, 0.7672, 0.2568], ["Hf", "1a", 0.2529, 0.2671, 0.2646], ["Hf", "1a", 0.2577, 0.2552, 0.7644], ["Hf", "1a", 0.2635, 0.7178, 0.7602], ["Hf", "1a", 0.4896, 0.5013, 0.0157], ["Hf", "1a", 0.5028, 0.5268, 0.4901], ["Hf", "1a", 0.5056, 0.023, 0.0205], ["Hf", "1a", 0.516, 0.001, 0.4946], ["Hf", "1a", 0.7457, 0.2118, 0.7497], ["Hf", "1a", 0.7517, 0.7498, 0.7471], ["Hf", "1a", 0.7626, 0.7446, 0.2379], ["Hf", "1a", 0.7681, 0.2488, 0.2587], ["Hf", "1a", 0.9961, 0.9957, 0.4951], ["O", "1a", 0.03, 0.2372, 0.3832], ["O", "1a", 0.0299, 0.7429, 0.1284], ["O", "1a", 0.0361, 0.1904, 0.6475], ["O", "1a", 0.0597, 0.7839, 0.6298], ["O", "1a", 0.2463, 0.4904, 0.8886], ["O", "1a", 0.259, 0.4827, 0.134], ["O", "1a", 0.2583, 0.965, 0.4117], ["O", "1a", 0.2661, 0.5382, 0.3762], ["O", "1a", 0.2682, 0.033, 0.1518], ["O", "1a", 0.2802, 0.9832, 0.8658], ["O", "1a", 0.2915, 0.4758, 0.6413], ["O", "1a", 0.4662, 0.7609, 0.1102], ["O", "1a", 0.4711, 0.162, 0.6562], ["O", "1a", 0.471, 0.7709, 0.6182], ["O", "1a", 0.4696, 0.2581, 0.4041], ["O", "1a", 0.5286, 0.2634, 0.1401], ["O", "1a", 0.5296, 0.2754, 0.8896], ["O", "1a", 0.5374, 0.7614, 0.3682], ["O", "1a", 0.5383, 0.6699, 0.8578], ["O", "1a", 0.7175, 0.9832, 0.8701], ["O", "1a", 0.728, 0.4824, 0.6455], ["O", "1a", 0.7385, 0.4873, 0.3597], ["O", "1a", 0.7408, 0.9871, 0.1368], ["O", "1a", 0.7506, 0.0402, 0.386], ["O", "1a", 0.7503, 0.5409, 0.0928], ["O", "1a", 0.7611, 0.9759, 0.6224], ["O", "1a", 0.9502, 0.2882, 0.8802], ["O", "1a", 0.9688, 0.6961, 0.8658], ["O", "1a", 0.9758, 0.7692, 0.3673], ["O", "1a", 0.9875, 0.2746, 0.1409]], "relaxed_in": "r²SCAN", "starting_structure": "a calculated one from the Open Quantum Materials Database"}, "values": {"electron_mass_mₑ": 11, "electron_masses_by_direction_mₑ": {"at 8° from [1−10]": 6.3, "at 10° from [11−1]": 17, "at 13° from [111]": 23}, "electron_density_of_states_mass_mₑ": 6.3, "effective_density_of_conduction_states_at_300_K_per_cm3": 4e+20, "conduction_bottom_at": "Γ", "distance_to_the_next_conduction_band_eV": 0.03, "hole_mass_mₑ": 2.5, "hole_masses_by_direction_mₑ": {"along c": 1.3, "at 6° from [110]": 3.3, "at 4° from [1−10]": 6.5}, "hole_density_of_states_mass_mₑ": 3.4, "effective_density_of_valence_states_at_300_K_per_cm3": 1.6e+20, "valence_top_at": "zone-boundary point k = (0.5, −0.5, 0)", "distance_to_the_next_valence_band_eV": 0.02}, "ground_state": {"method": "r²SCAN", "program": "dft", "energy_above_hull_meV_per_atom": 58, "magnetic_order": "none"}, "notes_on_the_results": {"on_the_method": {"known_error": "We have no test on bands as narrow as its electrons', whose masses depend strongly on the functional, and whose real carriers often hop as small polarons, while in our tests the holes' masses of nine semiconductors were 13% off HSE06's."}}, "run_times": {"this_property": ["r²SCAN single point with band energies, 5 runs (46 atoms, 24 k-points): from 65 s (bands at 50 k-points) to 5.8 min (bands at 320 k-points) on 16 vCPUs (AMD EPYC), summing to 18 min.", "BoltzTraP2, band interpolation and Boltzmann transport (46 atoms, 14 bands, 574 irreducible k-points): 9 s on 4 vCPUs (AMD EPYC).", "Together these used 4.9 vCPU-hours."]}}